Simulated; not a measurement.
{"formula": "GaMoO3", "space_group": "C2/c", "property": "band gap", "method": {"name": "HSE06, without phonons or spin–orbit coupling", "program": "dft", "known_error": "In our one test on a magnet of a 4d or 5d metal HSE06's gap was about 2 eV wider than the measured one, and in 44 magnetic insulators of 3d metals it missed by 0.7 eV on average."}, "notes": ["Whether the gap is direct is judged in the zone of the magnetic cell, which is twice as large as the crystal's primitive cell and folds its bands.", "An atomic sphere holds only a third to three quarters of a 4d or 5d ion's spin.", "The remaining notes are on the crystal's structure and ground state.", "The gap in r²SCAN+U may be too narrow, but a U on Mo or W can also open a gap in a crystal that is really a metal.", "r²SCAN+U can choose the wrong magnetic order, or give one to a crystal that really has none."], "caution": "Some of these results are doubtful; see the notes after them.", "values": {"band_gap_eV": 2.42, "gap_type": "indirect", "least_direct_gap_eV": 2.54, "sizes_of_the_largest_moments_within_atomic_spheres_μB": {"Mo": 1.73}}, "structure": {"cell": {"a": 10.967, "b": 9.061, "c": 5.73, "beta": 114.02}, "sites": [["Ga", "8f", 0.2029, 0.0814, 0.1859], ["Mo", "4e", 0, 0.4068, 0.25], ["Mo", "4e", 0, 0.7631, 0.25], ["O", "8f", 0.1081, 0.2515, 0.1519], ["O", "8f", 0.1114, 0.4129, 0.6647], ["O", "8f", 0.1476, 0.0665, 0.8333]], "relaxed_in": "r²SCAN+U (U = 2.7 eV on Mo)", "starting_structure": "a calculated one from the Alexandria database"}, "ground_state": {"method": "r²SCAN+U", "program": "dft", "energy_above_hull_meV_per_atom": 92, "band_gap_eV": 2.21, "magnetic_order": "antiferromagnetic"}, "notes_on_the_results": {"notes": ["HSE06 can hold up moments and open a false gap in a compound of a 4d or 5d metal that is really a metal, as many ruthenates and molybdates are.", "The remaining notes are on the crystal's structure and ground state.", "The crystal lies 92 meV per atom above another structure of this formula, one from our own calculations in space group C2/m.", "In its magnetic order, a distortion strains the crystal by up to 0.8% and shifts atoms by up to 0.03 Å, which is averaged out in the structure that is given.", "A U works against bonds between atoms of Mo or W, and favours moments in their place: in our tests with r²SCAN, it removed the pairs of MoO₂'s measured structure, and took the real La₂Mo₂O₇ from 9 to 67 meV per atom above the hull. Here such atoms have moments and lie near enough to bond, so those moments, the structure and any gap may be false, and the crystal may seem more stable than it is."]}, "run_times": {"this_property": ["HSE06 single point with band energies (40 atoms, 18 k-points, bands at 1 k-point, spin-polarised): 60 s on 32 vCPUs (AMD EPYC).", "PBEsol+U single point (40 atoms, 8 k-points, spin-polarised): 19 s on 4 vCPUs (AMD EPYC).", "HSE06 single point (40 atoms, 18 k-points, spin-polarised): 4.8 min on 32 vCPUs (AMD EPYC).", "Together these used 3.1 vCPU-hours."]}}